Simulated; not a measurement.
{"formula": "GaSiTe3", "space_group": "P-31m", "property": "phonon spectrum", "method": {"name": "harmonic phonons by finite displacements in r²SCAN+rVV10", "program": "The DFT code for the forces and phonopy 4.13 for the interpolation, with our own scripts for the force constants and sums", "known_error": "In our tests of r²SCAN on insulators without moments, the highest optical frequency at Γ, without any longitudinal shift, was typically 1.3% from the measured one (91 crystals) and the entropy at 298 K 1.2% (62), with nine in ten within about 6 and 4%, but one soft polar mode was 30% too low."}, "notes": ["The force constants are from frozen waves at 4 distinct wavevectors, on a superlattice that is at least 13 Å across.", "The LO–TO splitting is from Born charges and ε∞ found by perturbation theory with r²SCAN.", "The sums over the modes are given whether or not the crystal survives to each temperature, and leave out anharmonicity and thermal expansion.", "An instability between the calculated wavevectors could be missed, as could a weak one to a uniform strain.", "The Debye temperature is that of a Debye spectrum with the same mean frequency, and can lie far from the usual one, which rests on the sound waves.", "The dispersion's lines are in the reciprocal axes of the conventional cell, and run from Γ up to the wave that doubles the primitive cell. A point with * is interpolated, which is least sure for the lowest branches, and can make a real mode imaginary. At ζ = 0 the longitudinal modes have their shift for that direction.", "The values leave out spin–orbit coupling.", "The remaining notes are on the crystal's structure and ground state.", "The ground state's two gaps alone don't show whether spin–orbit coupling has inverted the bands.", "With spin–orbit coupling a gap in r²SCAN+rVV10 is usually too narrow, unless the bands are inverted, so it needn't be nearer the real one than the gap without."], "caution": "The crystal's structure or ground state is in some doubt; see the notes after the results.", "values": {"has_imaginary_modes": false, "highest_frequency_cm-1": 489, "optical_frequencies_at_gamma_cm-1": [52, 57, 57, 78, 78, 80, 90, 90, 92, 92, 99, 112, 113, 113, 113, 114, 114, 124, 124, 152, 162, 242, 362, 362, 362, 362, 488], "frequencies_at_zone_boundary_cm-1": {"A": [18, 18, 35, 47, 47, 54, 75, 75, 87, 89, 89, 95, 95, 97, 110, 110, 111, 118, 118, 118, 130, 130, 149, 168, 246, 362, 362, 362, 362, 486], "M": [36, 38, 52, 60, 61, 69, 70, 77, 80, 87, 90, 90, 91, 102, 102, 103, 111, 111, 121, 132, 133, 143, 149, 151, 227, 363, 369, 370, 373, 489], "L": [40, 41, 57, 58, 64, 69, 70, 76, 77, 86, 86, 92, 92, 99, 102, 107, 111, 112, 114, 134, 135, 138, 143, 151, 229, 364, 368, 370, 372, 489]}, "dispersion_cm-1": {"(ζ, 0, 0)": {"ζ = 0": [0, 0, 0, 52, 57, 57, 78, 78, 80, 90, 90, 92, 99, 102, 112, 113, 113, 113, 114, 124, 124, 139, 152, 162, 242, 362, 362, 362, 368, 488], "ζ = 1/4*": [11, 33, 50, 50, 66, 67, 71, 79, 79, 81, 84, 92, 93, 100, 101, 109, 112, 113, 123, 124, 137, 142, 151, 156, 233, 363, 366, 367, 369, 489], "ζ = 1/2": [36, 38, 52, 60, 61, 69, 70, 77, 80, 87, 90, 90, 91, 102, 102, 103, 111, 111, 121, 132, 133, 143, 149, 151, 227, 363, 369, 370, 373, 489]}, "(ζ, ζ, 0)": {"ζ = 0": [0, 0, 0, 52, 57, 57, 78, 78, 80, 90, 90, 92, 99, 102, 112, 113, 113, 113, 114, 124, 124, 139, 152, 162, 242, 362, 362, 362, 368, 488], "ζ = 1/3*": [42, 42, 55, 57, 57, 61, 68, 68, 80, 94, 94, 95, 102, 103, 103, 106, 106, 109, 117, 117, 142, 142, 146, 153, 227, 366, 366, 372, 372, 489], "ζ = 1/2": [36, 38, 52, 60, 61, 69, 70, 77, 80, 87, 90, 90, 91, 102, 102, 103, 111, 111, 121, 132, 133, 143, 149, 151, 227, 363, 369, 370, 373, 489]}, "(0, 0, ζ)": {"ζ = 0": [0, 0, 0, 52, 57, 57, 78, 78, 81, 90, 90, 92, 92, 99, 112, 113, 113, 113, 114, 114, 124, 124, 152, 168, 244, 362, 362, 362, 362, 488], "ζ = 1/4*": [12, 12, 25, 52, 52, 53, 77, 77, 84, 89, 89, 94, 94, 98, 111, 111, 112, 115, 116, 116, 127, 127, 151, 168, 245, 362, 362, 362, 362, 487], "ζ = 1/2": [18, 18, 35, 47, 47, 54, 75, 75, 87, 89, 89, 95, 95, 97, 110, 110, 111, 118, 118, 118, 130, 130, 149, 168, 246, 362, 362, 362, 362, 486]}}, "density_of_states": {"bin_width_cm-1": 25, "percent_of_modes": [1, 7, 17, 20, 19, 11, 4, 0, 0, 3, 0, 0, 0, 0, 13, 0, 0, 0, 0, 3]}, "mean_frequency_cm-1": 148, "mean_frequency_by_element_cm-1": {"Ga": 109, "Si": 333, "Te": 99}, "debye_temperature_of_the_mean_frequency_K": 283, "widest_gap_cm-1": 116, "branch_groups": [{"branches": 24, "range_cm-1": [0, 168], "kinetic_energy_percent": {"Te": 72, "Ga": 25}}, {"branches": 1, "range_cm-1": [227, 246], "kinetic_energy_percent": {"Si": 62, "Te": 31}}, {"branches": 4, "range_cm-1": [362, 373], "kinetic_energy_percent": {"Si": 89, "Te": 11}}, {"branches": 1, "range_cm-1": [486, 489], "kinetic_energy_percent": {"Si": 99}}], "zero_point_energy_meV_per_atom": 27.5, "vibrational_free_energy_meV_per_atom": {"50 K": 26, "100 K": 20, "200 K": -6, "298 K": -43, "600 K": -199, "1000 K": -466}, "vibrational_entropy_J_per_K_mol_atoms": {"50 K": 7.2, "100 K": 17.5, "200 K": 31.5, "298 K": 40.6, "600 K": 57.4, "1000 K": 70.1}, "isochoric_heat_capacity_J_per_K_mol_atoms": {"50 K": 11.5, "100 K": 17.9, "200 K": 22.0, "298 K": 23.4, "600 K": 24.5, "1000 K": 24.8}, "isochoric_specific_heat_at_298_K_J_per_g_K": 0.244, "mean_on_site_force_constant_N_per_m": {"Ga": 56, "Si": 208, "Te": 97}, "rms_displacement_along_one_axis_at_298_K_Å": {"Ga": 0.15, "Si": 0.122, "Te": 0.128}, "rms_displacement_along_one_axis_at_0_K_Å": {"Ga": 0.053, "Si": 0.052, "Te": 0.042}, "rms_displacement_by_axis_at_298_K_Å": {"Ga": {"c": 0.191, "perpendicular to c": 0.124}, "Si": {"c": 0.16, "perpendicular to c": 0.098}, "Te": {"c": 0.161, "perpendicular to c": 0.108}}}, "structure": {"cell": {"a": 6.887, "c": 7.111}, "sites": [["Ga", "2c", "1/3", "2/3", 0], ["Si", "2e", 0, 0, 0.1615], ["Te", "6k", 0.3515, 0, 0.2524]], "relaxed_in": "r²SCAN+rVV10", "starting_structure": "a calculated one from the Alexandria database"}, "ground_state": {"method": "r²SCAN+rVV10", "program": "dft", "energy_above_hull_meV_per_atom": 51, "magnetic_order": "none"}, "notes_on_the_results": {"notes": ["The optical frequencies at Γ are without the shift of the longitudinal modes, which takes none above the highest.", "The zone's boundary is listed only where a wave doubles the cell. The softest mode there has 77% of its kinetic energy on Te and 17% on Ga, and moves the atoms mostly perpendicular to c. Ga moves furthest.", "The remaining notes are on the crystal's structure and ground state.", "In r²SCAN+rVV10, a gap as narrow as this crystal's is often half the real one, or less."]}, "run_times": {"this_property": ["r²SCAN+rVV10 single point (10 atoms, 6×6×6 k-mesh): 20 s on 4 vCPUs (Intel Xeon).", "r²SCAN+rVV10 single point, 30 runs: from 11 s (10 atoms, 6×6×6 k-mesh) to 87 s (20 atoms, 108 k-points) on 16 vCPUs, summing to 24 min.", "r²SCAN DFPT permittivity and Born charges with their ground state (10 atoms, 150 k-points, 648-point k-mesh for the density and further k-points of its own for the field's response): 3.4 min on 16 vCPUs (AMD EPYC).", "phonopy, phonon spectrum and thermal properties from given force constants (10 atoms): 2 s on 4 vCPUs (Intel Xeon).", "phonopy, phonon density of states from given force constants (10 atoms): 2 s on 4 vCPUs (Intel Xeon).", "phonopy, phonon dispersion from given force constants (10 atoms): 2 s on 4 vCPUs (Intel Xeon).", "Together these used 7.3 vCPU-hours."]}}